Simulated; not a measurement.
{"formula": "BaBi2B4O10", "space_group": "P2_1/c", "property": "point defect", "of": {"defect": "interstitial O"}, "method": {"name": "HSE06 supercell at one k-point, with the atoms held where r²SCAN left them after a search in PBEsol, and corrected for its size", "program": "VASP 6.6.1, with our DFT code for the band gap and the permittivities, and pydefect 0.10.1 for the correction"}, "notes": ["Charges from +2 to −2 were calculated, in a supercell of 136 atoms whose images lie 12.0 Å apart. There, at one mean-value k-point, away from Γ, VASP relaxed 16 defect structures with PBEsol, and then, with r²SCAN, the best at each charge that the defect held. A relaxation stops, often at its first step in the second functional, once it is predicted to gain under 4 meV more in the first or 8 meV in the second, and that gain is counted. One that runs out of steps may have up to 50 meV left. The size correction (after Kumagai and Oba) uses a static permittivity of 11.1 to 16.0 by axis.", "Each charge's spin was chosen at a k-point that splits degenerate levels, and in PBEsol unless another came close there, so a higher one may be the true one. Only its likeliest places were calculated, so a lower one may have been missed. Only the nearest neighbours are listed, so longer bonds may be left out.", "The remaining notes are on the crystal's structure and ground state.", "With spin–orbit coupling a gap in r²SCAN is usually too narrow, so it needn't be nearer the real one than the gap without."], "caution": "Some of these results are doubtful; see the notes after them.", "values": {"host_band_gap_eV": 4.7, "stable_charges": [2, 1, 0, -2], "transition_levels": [{"charges": "+2/+1", "above_valence_band_eV": 0.53, "below_conduction_band_eV": 4.17}, {"charges": "+1/0", "above_valence_band_eV": 0.84, "below_conduction_band_eV": 3.86}, {"charges": "0/-2", "above_valence_band_eV": 2.12, "below_conduction_band_eV": 2.57}]}, "structure": {"cell": {"a": 10.173, "b": 6.392, "c": 12.491, "beta": 102.99}, "sites": [["Ba", "4e", 0.1276, 0.0936, 0.3765], ["Bi", "4e", 0.273, 0.6493, 0.6283], ["Bi", "4e", 0.4834, 0.178, 0.6169], ["B", "4e", 0.0063, 0.1094, 0.1048], ["B", "4e", 0.1971, 0.1292, 0.659], ["B", "4e", 0.2166, 0.5842, 0.3276], ["B", "4e", 0.3879, 0.2049, 0.8297], ["O", "4e", 0.0556, 0.5818, 0.6374], ["O", "4e", 0.0889, 0.2353, 0.5766], ["O", "4e", 0.1264, 0.6641, 0.3996], ["O", "4e", 0.1323, 0.0083, 0.73], ["O", "4e", 0.2733, 0.5024, 0.0966], ["O", "4e", 0.2874, 0.7272, 0.7982], ["O", "4e", 0.2889, 0.2124, 0.2257], ["O", "4e", 0.313, 0.0653, 0.8885], ["O", "4e", 0.4385, 0.124, 0.4054], ["O", "4e", 0.4959, 0.0965, 0.7901]], "relaxed_in": "r²SCAN", "starting_structure": "a calculated one from the Materials Project"}, "ground_state": {"method": "r²SCAN", "program": "our DFT code", "energy_above_hull_meV_per_atom": 0, "magnetic_order": "none"}, "notes_on_the_results": {"notes": ["VASP then ran HSE06 on five of the defect's structures and on the perfect cell, with the atoms held. Those are the states that were stable in r²SCAN or might become so, and the hybrid hasn't tested any other charge. The valence-band top is the perfect cell's highest level, moved by r²SCAN's step from its k-point to the true top, and the gap of 4.7 eV is HSE06's by our DFT code. These values leave out spin–orbit coupling, which narrows the ground state's gap by 0.41 eV.", "As the Fermi level rises through the gap, the defect's charge goes from +2 to +1, then 0, then −2. (+2/+1) lies 0.53 eV above the valence-band top and 4.17 eV below the conduction-band bottom. (+1/0) lies 0.84 eV above the valence-band top and 3.86 eV below the conduction-band bottom. (0/−2) lies 2.12 eV above the valence-band top and 2.57 eV below the conduction-band bottom. It takes more than one electron at once (negative U), and there the charge −1 lies 0.32 eV higher.", "Counting from the valence-band top, the study from r²SCAN's energies, in the same gap, has (+2/+1) at 0.64 eV; (+1/0) at 1.03 eV; (0/−2) at 2.10 eV.", "At a charge of −2, it has 3 Bi at 2.14 to 2.29 Å, 3 O at 2.28 to 2.56 Å and 1 Ba at 2.82 Å. At a charge of 0, it has 1 O at 1.47 Å. At a charge of +1, with one unpaired electron and 41% of the atoms' spin on one O, it has 1 O at 1.41 Å. At a charge of +2, it has 1 O at 1.42 Å.", "At a charge of +1, HSE06 leaves a force of 1.1 eV/Å, net of any in the perfect cell, on an atom, so that state might gain up to some tenths of an eV by relaxing.", "In the study in r²SCAN, the last hole at a charge of +2 is bound hardly more deeply, if at all, than one that traps itself in the perfect crystal, which gains 0.51 eV with its self-interaction avoided. So it may belong or pass to the host, and that charge may not be stable. In such a compound of Bi, HSE06's gap may be too wide as well as too narrow, and the levels' depths err with it.", "The remaining notes are on the crystal's structure and ground state.", "The ground state's band edges weren't searched for again with spin–orbit coupling, so its gap with that may be too wide.", "Without spin–orbit coupling, a wide gap in r²SCAN of an oxide of Bi is typically within about 10% of the measured edge of absorption."], "on_the_method": {"known_error": "This sort of defect wasn't checked systematically, but donors' levels deeper than 0.1 eV were 0.3 eV from measured ones on average, and anion vacancies' 0.5 eV."}}, "run_times": {"this_property": ["Our DFT code, r²SCAN single point (68 atoms, 18 k-points): 20 s on 16 vCPUs (AMD EPYC).", "Our DFT code, HSE06 single point with band energies (68 atoms, 12 k-points, bands at 2 k-points): 6.1 min on 32 vCPUs (AMD EPYC).", "Our DFT code, r²SCAN single point with band energies (68 atoms, 30 k-points, bands at 4 k-points): 18 s on 16 vCPUs (AMD EPYC).", "Our DFT code, r²SCAN DFPT Γ-point phonons, permittivity and Born charges with their ground state (68 atoms, 18 k-points, further k-points of its own for the field's response): 7.0 min on 16 vCPUs (AMD EPYC).", "pydefect, finite-size charge corrections, 22 runs: 2 to 6 s each on 4 vCPUs, summing to 71 s.", "Its runs, timed or not, include those on the perfect crystal, and the semilocal search for the defect's structures."]}}